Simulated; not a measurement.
{"formula": "Bi2O2Te", "space_group": "I4/mmm", "property": "surface energy and band edges", "of": {"face": "(0 0 1)", "termination": "half a plane of Te, with Bi at 1.97 Å beneath it as cut"}, "method": {"name": "r²SCAN on a slab, with HSE06 for the band edges that are marked so", "program": "dft", "known_error": "In our tests on ten faces, ionisation energies were on average 0.4 eV off in HSE06 and 0.8 in r²SCAN, and up to 1.1 and 1.7 too low (MgO), and seven faces' affinities 0.3 and 0.4 eV off on average, and up to 0.9 and 1.2; the surface energy is untested."}, "notes": ["The cut leaves half of one plane on each side, and a face that ends in a whole plane can have very different values.", "The cut breaks 25.1 Bi–Te (3.44 Å) bonds per nm², for the two new faces together.", "The slab is bare and stoichiometric. A learned potential (PET-OMat) chose its cut and starting positions, from which r²SCAN relaxed it, with its middle held. A reconstruction may have been missed.", "The remaining notes are on the crystal's structure and ground state.", "Without spin–orbit coupling, the gap in r²SCAN of a compound of Pb, Bi or Po can be far wider than the real one, as it is in PbTe and Bi₂Te₃.", "With spin–orbit coupling a gap in r²SCAN is usually too narrow, so it needn't be nearer the real one than the gap without."], "caution": "Some of these results are doubtful; see the notes after them.", "values": {"surface_energy_J_per_m2": 0.44, "ionisation_energy_eV": 4.87, "electron_affinity_eV": 4.74, "ionisation_energy_hse06_eV": 5.0, "electron_affinity_hse06_eV": 4.7, "gap_at_face_eV": 0.13, "tensile_surface_stress_averaged_over_directions_N_per_m": 0.2, "outer_atoms_move_out_from_slab_middle_A": {"Te": -0.18}}, "structure": {"cell": {"a": 3.989, "c": 12.79}, "sites": [["Bi", "4e", 0, 0, 0.3458], ["O", "4d", 0, 0.5, 0.25], ["Te", "2a", 0, 0, 0]], "relaxed_in": "r²SCAN", "starting_structure": "a calculated one from the Materials Project", "slab": {"atoms": 30, "thickness_A": 19.2, "surface_cell": {"a": 3.99, "b": 7.98, "gamma": 90.0}}}, "ground_state": {"method": "r²SCAN", "program": "dft", "energy_above_hull_meV_per_atom": 0, "magnetic_order": "none"}, "notes_on_the_results": {"notes": ["The values leave out spin–orbit coupling, which takes the crystal's gap from 0.13 to 0.00 eV, and can move both band edges. If it inverts the bands, the real face may have states that cross the gap."]}, "run_times": {"this_property": ["The learned potential PET-OMat, first guess at the structure, which DFT may not use (5 atoms): 9 s on 4 vCPUs (AMD EPYC).", "The learned potential PET-OMat, screening and relaxations of candidate slabs, 3 runs (at most 128 atoms): from 37 s (1 face) to 2.6 min (12 faces) on 16 vCPUs (AMD EPYC), summing to 4.0 min.", "r²SCAN relaxation in a fixed cell, 8 runs (cell with vacuum): from 29 s (20 atoms, 18 k-points, 6 steps) to 3.1 min (60 atoms, 12 k-points, 4 steps) on 16 vCPUs, summing to 13 min.", "r²SCAN single point, 8 runs (cell with vacuum): from 12 s (20 atoms, 64 k-points) to 4.7 min (60 atoms, 20 k-points) on 16 vCPUs, summing to 8.3 min.", "r²SCAN single point, 8 runs: from 10 s (5 atoms, 576 k-points) to 78 s (20 atoms, 32 k-points, cell with vacuum) on 4 vCPUs, summing to 5.1 min.", "r²SCAN single point with band energies, 4 runs (cell with vacuum): from 40 s (30 atoms, 64 k-points, bands at 32 k-points) to 2.7 min (35 atoms, 32 k-points, bands at 35 k-points) on 16 vCPUs (AMD EPYC), summing to 7.1 min.", "r²SCAN single point with band energies, 2 runs (5 atoms, bands at 1 k-point): 2 s (147 k-points) and 3 s (243 k-points) on 4 vCPUs (AMD EPYC).", "HSE06 single point with band energies (5 atoms, 147 k-points, bands at 4 k-points): 21 s on 16 vCPUs (AMD EPYC).", "HSE06 single point, 4 runs (cell with vacuum): from 2.4 min (20 atoms, 15 k-points) to 24 min (40 atoms, 9 k-points) on 16 vCPUs (AMD EPYC), summing to 35 min.", "Together these used 19 vCPU-hours.", "These runs were for 4 cuts of its faces together."]}}